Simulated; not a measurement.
{"formula": "BaAu2As2", "space_group": "P2_1/m", "property": "optical response and colour of a metal", "method": {"name": "r²SCAN", "program": "dft", "known_error": "In our tests on 21 metals, its reflectance near 633 nm missed the measured one by 4 percentage points in the median, but by 19 to 28 in copper, TiN and AuAl₂, and in an earlier test by 38 in VN."}, "notes": ["The spectrum is that of independent particles, without local fields or spin–orbit coupling. The free electrons' damping isn't calculated, but taken as 0.1 eV. The transitions between bands are smeared by 0.1 eV, and their lifetimes, which would smooth peaks and dips, are left out.", "A reflectance is a flat surface's at normal incidence, and the colour is that of its mirror reflection in daylight. They and ε are means over polarisations. The film is free-standing and has that mean ε, and the sunlight is AM1.5G. The sphere is far smaller than the wavelength, and a value for a range is a mean over photon energy.", "r²SCAN puts the filled d bands of Au too high, so any transitions from them begin too low, in a true metal by some tenths of an eV.", "The lowest plasmon is taken as the first energy at which ε₁ rises through zero with an ε₂ under 2, or under 5 if that zero is sharp. The strongest peak of energy loss can lie far higher. Over 8 eV ε₁ often grazes zero, so the plasmon can be many eV wide, and another zero could have counted. Its energy hasn't been tested against measurement."], "caution": "The crystal's structure or ground state is in some doubt; see the notes after the results.", "values": {"unscreened_plasma_energy_of_free_electrons_eV": 3.69, "least_unscreened_plasma_energy_over_polarisations_eV": 2.24, "polarisation_of_plasmon_and_onset": "in the direction in which the crystal conducts best", "lowest_plasmon_eV": 11.95, "interband_onset_eV": null, "reflectance_percent": {"450 nm": 41, "550 nm": 42, "633 nm": 45, "650 nm": 45}, "permittivity_at_633_nm": {"ε1": 1.8, "ε2": 13}, "interband_ε2": {"0.5 eV": 45, "0.75 eV": 37, "1 eV": 25, "1.25 eV": 15, "1.5 eV": 10, "2 eV": 13, "3 eV": 11, "5 eV": 7.7}, "colour_CIELAB": {"L*": 71, "a*": 2, "b*": 3, "C*": 3}, "sunlight_absorbed_by_an_opaque_piece_percent": 49, "daylight_through_a_10_nm_film_percent": 37, "width_of_hyperbolic_range_eV": 0.0, "absorption_of_a_small_sphere_in_water_um2_per_um3": {"400 to 700 nm": 18, "700 to 1350 nm": 8.9}, "mean_interband_ε2_from_800_to_2500_nm": 25}, "structure": {"cell": {"a": 4.796, "b": 4.685, "c": 10.332, "beta": 90.24}, "sites": [["Ba", "2e", 0.2463, 0.25, 0.249], ["Au", "2e", 0.2509, 0.25, 0.8821], ["Au", "2e", 0.7002, 0.25, 0.4936], ["As", "2e", 0.2066, 0.25, 0.6282], ["As", "2e", 0.7484, 0.25, 0.9991]], "relaxed_in": "r²SCAN", "starting_structure": "a calculated one, made by putting other elements into a structure from the Materials Project or the Crystallography Open Database and relaxing it with the learned potential PET-OMat"}, "ground_state": {"method": "r²SCAN", "program": "dft", "energy_above_hull_meV_per_atom": 55, "magnetic_order": "none"}, "notes_on_the_results": {"notes": ["The free electrons' plasma energy is 3.69 eV (4.4 along b, 4.1 along a and 2.2 along c). The plasmon is given for light polarised in the direction in which the crystal conducts best. That polarisation's ε₁ first rises through zero at 1.70 eV, but with an ε₂ of 13 that is too damped to count as a plasmon. The lowest zero that is sharp, or has little loss, is the plasmon at 11.95 eV.", "Up to 8 eV, the mean ε₂ of the transitions between bands has a local peak of 14 at 1.9 eV. For light polarised in the direction in which the crystal conducts best, the ε₂ of the transitions between bands is already over 1 at 0.3 eV, the lowest energy that is looked at, so no onset is given. A clear window, in which it stays under 1 just above the plasmon, is looked for only where the plasmon lies under 5 eV.", "At 633 nm, by axis, ε is −0.37 + 16i nearly perpendicular to the bc plane, −0.23 + 14i along b and 6.0 + 10i at 3° from c. Depending on the polarisation, the reflectance runs from 37 to 51%, a contrast of 14 points.", "Between 0.5 and 5 eV, a small sphere of it in water absorbs with its most prominent peak at 1.44 eV, where its cross-section for each volume is 14 μm² per μm³ and ε is −0.15 + 7.3i for the polarisation that absorbs most. By 5 eV that cross-section has risen further, to 53. The sphere's plasmon needs ε₁ near −3.5 and a small ε₂.", "From 3.56 eV to 4.38 eV, ε₁ is negative for one polarisation and positive for another, and that is the widest of several such stretches. But to count as hyperbolic it has to be larger in size than ε₂ in both, and no such range is 0.05 eV wide. Within that stretch it comes nearest at 3.96 eV, where ε is −0.71 + 9.2i along b and 0.80 + 8.0i nearly perpendicular to the ab plane.", "The remaining notes are on the crystal's structure and ground state.", "Learned potentials relaxed some other structures of this formula and put them higher, and DFT didn't calculate them, so one may still be lower."]}, "run_times": {"this_property": ["r²SCAN single point with independent-particle optics (10 atoms, 252 k-points, 126-point k-mesh for the optics, 156 bands, k·p interpolation between the k-points): 1.8 min on 4 vCPUs (AMD EPYC)."]}}